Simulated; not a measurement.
{"material": "amorphous Ga₀.₉B₀.₁O₁.₅ on GaN", "family": "amorphous insulators on GaN and silicon carbide", "design": {"channel": "GaN", "host": "Ga", "guest": "B", "share": 0.1, "nitrogen": 0}, "what": "one cell of amorphous Ga₀.₉B₀.₁O₁.₅", "formula": "Ga45B5O75", "method": "Quenched from the melt with the learned potential PET-MAD, which also gave the vibrations, and relaxed with its cell in r²SCAN (our DFT code). The gap with vibrations is from one snapshot, so its difference from the gap at rest is noisy. A gap is at Γ. It passes over one filled level for every 20 anions, and up to as many empty ones that are spread over fewer than ten atoms. The optical permittivity is from r²SCAN in VASP.", "check_against_measurements": {"summary": "Barriers for holes were compared with 18 photoemission values from three groups, mostly of simple oxides on GaN. A change of insulator within one group's values was 0.63 eV off, against 1.03 eV for predicting no change, but among the metal oxides alone it was hardly better than predicting no change. Barriers for electrons failed the same check (1.6 eV off, no better than no change), and oxynitrides, the interface's own dipole and the other properties are unchecked.", "properties": {"barrier for holes": {"bar": "missed, with an error in a change of 0.63 eV, where 0.5 was allowed and predicting no change gives 1.03", "least_change_taken_as_resolved": "0.65 eV"}}, "failed": {"barrier for electrons": "an error in a change of 1.63 eV, against a bar of 0.50 and 1.60 for predicting no change"}}, "known_limit": "Against 12 measured cases on GaN and SiC, ten of this method's conduction edges were within about 0.8 eV, as often high as low. MgO's was about 3 eV too low, and that of an oxide of Al and Ti 1.5 eV too high. So a change in the barrier for electrons between insulators was no better than predicting none.", "caveats": ["By our own rule, a cell is partly crystallised if its cations' strongest Bragg peak is over half a perfect crystal's. Glassy ones have 0.15 to 0.4 of it, and some lie between.", "The hybrid's gaps of these glasses can miss those of real films by about 2 eV either way. Silica's is 9.9 eV against a measured 8.9 (Afanas'ev and Stesmans, 2000), and MgO's barriers on GaN are 2.3 eV for holes and 0.1 for electrons, against a measured 1.2 and 2.8 (Supardan and colleagues, 2019)."], "quench_ps": 14.4, "partly_crystallised": false, "density_g_cm3": 4.783, "optical_permittivity_zz": 3.303, "gap_ev": {"r2scan": 2.872, "hse06": 4.02, "dielectric_dependent_pbe0": 5.291, "dielectric_dependent_pbe0_with_vibrations": 5.209}, "cations": {"B": {"anions_around": 3.4, "median_bond_angstrom": 1.446}, "Ga": {"anions_around": 4.511, "median_bond_angstrom": 1.888}}, "largest_force_left_ev_angstrom": 0.044, "structure_from_learned_potential": {"lattice_angstrom": [[11.553, 0.0, 0.0], [0.0, 11.553, 0.0], [0.0, 0.0, 11.553]], "sites_fractional": [["Ga", 0.7204, 0.4681, 0.2779], ["O", 0.0094, 0.5723, 0.563], ["O", 0.2524, 0.9348, 0.7163], ["O", 0.4748, 0.2366, 0.1301], ["O", 0.796, 0.308, 0.7645], ["O", 0.3139, 0.7164, 0.7654], ["O", 0.2208, 0.574, 0.9384], ["Ga", 0.871, 0.2749, 0.6222], ["O", 0.597, 0.2824, 0.6187], ["O", 0.6648, 0.5512, 0.16], ["O", 0.5033, 0.7807, 0.3609], ["O", 0.874, 0.687, 0.1268], ["O", 0.479, 0.5563, 0.5922], ["O", 0.0348, 0.8177, 0.4981], ["Ga", 0.6494, 0.2876, 0.4701], ["O", 0.7511, 0.3242, 0.2078], ["Ga", 0.3156, 0.2104, 0.1416], ["Ga", 0.2339, 0.5612, 0.3081], ["Ga", 0.8667, 0.564, 0.496], ["Ga", 0.6427, 0.6373, 0.8104], ["O", 0.6294, 0.1611, 0.3629], ["Ga", 0.3616, 0.8391, 0.4434], ["Ga", 0.8332, 0.7842, 0.6727], ["Ga", 0.7678, 0.0384, 0.766], ["Ga", 0.459, 0.942, 0.0562], ["Ga", 0.9517, 0.3538, 0.916], ["Ga", 0.4322, 0.262, 0.6423], ["O", 0.7059, 0.7871, 0.2014], ["O", 0.1834, 0.3873, 0.7745], ["Ga", 0.5713, 0.1416, 0.2133], ["Ga", 0.7405, 0.9966, 0.0359], ["Ga", 0.093, 0.9113, 0.7501], ["O", 0.3664, 0.1235, 0.2932], ["O", 0.4815, 0.9616, 0.7792], ["Ga", 0.1759, 0.6607, 0.0607], ["Ga", 0.0719, 0.4759, 0.6859], ["B", 0.531, 0.0515, 0.8439], ["O", 0.0156, 0.2159, 0.8443], ["O", 0.8012, 0.229, 0.4823], ["O", 0.2611, 0.9743, 0.4756], ["Ga", 0.2217, 0.4175, 0.926], ["O", 0.9349, 0.9066, 0.6938], ["Ga", 0.6302, 0.3223, 0.7784], ["O", 0.7248, 0.9323, 0.3953], ["Ga", 0.1735, 0.9458, 0.0211], ["O", 0.0697, 0.5576, 0.1498], ["B", 0.8299, 0.7961, 0.1779], ["O", 0.4715, 0.7738, 0.1091], ["O", 0.6926, 0.1319, 0.1026], ["O", 0.628, 0.1036, 0.8024], ["Ga", 0.4705, 0.4862, 0.4539], ["Ga", 0.7812, 0.5706, 0.0547], ["O", 0.1004, 0.9894, 0.3098], ["Ga", 0.1247, 0.2442, 0.728], ["B", 0.1956, 0.6851, 0.7524], ["O", 0.2867, 0.6283, 0.1731], ["O", 0.8539, 0.5531, 0.3373], ["O", 0.3938, 0.5723, 0.345], ["O", 0.4753, 0.0856, 0.9432], ["Ga", 0.8702, 0.8443, 0.4339], ["O", 0.0955, 0.9937, 0.8844], ["O", 0.3301, 0.8926, 0.9677], ["Ga", 0.2958, 0.0475, 0.6176], ["Ga", 0.6101, 0.8777, 0.2997], ["O", 0.2635, 0.189, 0.6799], ["O", 0.0677, 0.0347, 0.6136], ["O", 0.911, 0.8081, 0.2817], ["O", 0.3153, 0.2986, 0.9927], ["Ga", 0.9742, 0.9765, 0.2057], ["B", 0.9424, 0.0147, 0.615], ["O", 0.8733, 0.1044, 0.6673], ["O", 0.6165, 0.9035, 0.9933], ["O", 0.9585, 0.4761, 0.8035], ["O", 0.891, 0.2263, 0.0352], ["O", 0.2775, 0.7161, 0.5109], ["Ga", 0.3532, 0.1979, 0.4301], ["O", 0.1236, 0.8076, 0.0795], ["O", 0.1979, 0.2285, 0.4113], ["Ga", 0.5662, 0.8644, 0.6789], ["O", 0.905, 0.9954, 0.4933], ["Ga", 0.3518, 0.8634, 0.8176], ["O", 0.6194, 0.4297, 0.3984], ["O", 0.7169, 0.9017, 0.6876], ["Ga", 0.2603, 0.9994, 0.2699], ["O", 0.413, 0.3362, 0.4898], ["O", 0.4256, 0.1189, 0.554], ["O", 0.815, 0.7239, 0.5227], ["Ga", 0.7812, 0.0867, 0.4031], ["O", 0.689, 0.665, 0.9613], ["Ga", 0.6193, 0.7551, 0.0671], ["O", 0.8284, 0.4329, 0.9964], ["O", 0.836, 0.0246, 0.9088], ["Ga", 0.4677, 0.2541, 0.958], ["O", 0.9918, 0.3345, 0.2615], ["O", 0.4487, 0.8355, 0.5811], ["Ga", 0.9748, 0.6378, 0.2545], ["O", 0.278, 0.0468, 0.1134], ["O", 0.3089, 0.8493, 0.2901], ["O", 0.1078, 0.7559, 0.7833], ["O", 0.6181, 0.3104, 0.9457], ["O", 0.0873, 0.3679, 0.0036], ["O", 0.8512, 0.9044, 0.1155], ["O", 0.2179, 0.3157, 0.2185], ["O", 0.533, 0.7335, 0.7625], ["Ga", 0.8114, 0.4838, 0.7399], ["Ga", 0.0832, 0.3983, 0.1561], ["O", 0.0251, 0.3204, 0.6244], ["Ga", 0.1188, 0.6798, 0.5119], ["Ga", 0.8906, 0.2361, 0.2039], ["O", 0.5336, 0.9836, 0.2006], ["B", 0.1936, 0.3227, 0.3426], ["O", 0.4661, 0.2941, 0.794], ["O", 0.0472, 0.0494, 0.0863], ["O", 0.1052, 0.651, 0.3521], ["Ga", 0.3937, 0.6785, 0.627], ["O", 0.8097, 0.4461, 0.5826], ["O", 0.7942, 0.6563, 0.7502], ["Ga", 0.7356, 0.2922, 0.0459], ["Ga", 0.9799, 0.0973, 0.9475], ["Ga", 0.0984, 0.9606, 0.4676], ["O", 0.8772, 0.0931, 0.2722], ["O", 0.6563, 0.4847, 0.7849], ["Ga", 0.4046, 0.7146, 0.2421], ["O", 0.1842, 0.5955, 0.676], ["O", 0.1835, 0.4323, 0.3812]]}, "structure_after_r2scan": {"lattice_angstrom": [[11.542, 0.115, -0.088], [0.115, 11.261, 0.119], [-0.088, 0.119, 11.734]], "sites_fractional": [["Ga", 0.7162, 0.4745, 0.2749], ["O", 0.0099, 0.5652, 0.5531], ["O", 0.2604, 0.9211, 0.7235], ["O", 0.4756, 0.2417, 0.1298], ["O", 0.7899, 0.3105, 0.7643], ["O", 0.3165, 0.6982, 0.7674], ["O", 0.2173, 0.5722, 0.9349], ["Ga", 0.8655, 0.2792, 0.6227], ["O", 0.5945, 0.2849, 0.6173], ["O", 0.6654, 0.5654, 0.1537], ["O", 0.5052, 0.7851, 0.3649], ["O", 0.8774, 0.6876, 0.1313], ["O", 0.4755, 0.5479, 0.5941], ["O", 0.0392, 0.8209, 0.4966], ["Ga", 0.6438, 0.2884, 0.4699], ["O", 0.7467, 0.3322, 0.1985], ["Ga", 0.3198, 0.2081, 0.1423], ["Ga", 0.2319, 0.5602, 0.3011], ["Ga", 0.8638, 0.5646, 0.4934], ["Ga", 0.6383, 0.6475, 0.8214], ["O", 0.631, 0.1653, 0.3595], ["Ga", 0.3639, 0.8381, 0.4456], ["Ga", 0.8292, 0.7889, 0.6691], ["Ga", 0.7679, 0.0435, 0.7667], ["Ga", 0.4636, 0.9401, 0.0574], ["Ga", 0.9491, 0.353, 0.9103], ["Ga", 0.4305, 0.2602, 0.6398], ["O", 0.7114, 0.7905, 0.2106], ["O", 0.1777, 0.3797, 0.7744], ["Ga", 0.5783, 0.1458, 0.2104], ["Ga", 0.7388, 0.994, 0.0326], ["Ga", 0.0994, 0.907, 0.7524], ["O", 0.3634, 0.119, 0.2935], ["O", 0.476, 0.9794, 0.7719], ["Ga", 0.178, 0.6573, 0.0582], ["Ga", 0.0666, 0.4718, 0.6829], ["B", 0.5299, 0.0598, 0.8429], ["O", 0.0128, 0.2127, 0.8425], ["O", 0.7983, 0.2351, 0.4825], ["O", 0.2639, 0.9743, 0.4834], ["Ga", 0.2161, 0.4126, 0.9217], ["O", 0.9373, 0.9046, 0.6928], ["Ga", 0.6235, 0.3269, 0.777], ["O", 0.7303, 0.9358, 0.3979], ["Ga", 0.1823, 0.944, 0.0158], ["O", 0.0752, 0.5561, 0.1521], ["B", 0.833, 0.8002, 0.183], ["O", 0.4744, 0.7714, 0.1189], ["O", 0.6939, 0.1341, 0.0986], ["O", 0.6299, 0.1112, 0.808], ["Ga", 0.4682, 0.4849, 0.4545], ["Ga", 0.7902, 0.5743, 0.0528], ["O", 0.1026, 0.9927, 0.3113], ["Ga", 0.1226, 0.2328, 0.726], ["B", 0.1961, 0.675, 0.7576], ["O", 0.2912, 0.6235, 0.169], ["O", 0.8505, 0.5537, 0.3369], ["O", 0.3899, 0.5761, 0.3484], ["O", 0.4776, 0.0884, 0.9435], ["Ga", 0.8781, 0.8482, 0.4336], ["O", 0.0992, 0.9925, 0.883], ["O", 0.3388, 0.8869, 0.9645], ["Ga", 0.3069, 0.0364, 0.6275], ["Ga", 0.6136, 0.8816, 0.3049], ["O", 0.2652, 0.184, 0.6769], ["O", 0.0701, 0.0365, 0.6207], ["O", 0.9164, 0.8107, 0.2835], ["O", 0.3127, 0.2959, 0.9926], ["Ga", 0.9787, 0.9777, 0.2051], ["B", 0.9445, 0.0162, 0.6177], ["O", 0.8718, 0.1069, 0.6673], ["O", 0.6165, 0.8975, 0.0017], ["O", 0.9533, 0.4785, 0.7975], ["O", 0.8889, 0.2254, 0.0318], ["O", 0.2757, 0.7142, 0.5104], ["Ga", 0.3511, 0.186, 0.4324], ["O", 0.1284, 0.8077, 0.0785], ["O", 0.1952, 0.2198, 0.4107], ["Ga", 0.5614, 0.876, 0.6799], ["O", 0.9122, 0.003, 0.4946], ["Ga", 0.3706, 0.8434, 0.8216], ["O", 0.6165, 0.435, 0.3939], ["O", 0.7129, 0.9101, 0.6835], ["Ga", 0.2579, 0.9968, 0.2645], ["O", 0.4112, 0.3309, 0.4849], ["O", 0.4309, 0.1115, 0.5571], ["O", 0.8183, 0.7272, 0.5226], ["Ga", 0.7862, 0.0924, 0.4026], ["O", 0.6956, 0.6738, 0.964], ["Ga", 0.6223, 0.7393, 0.0853], ["O", 0.826, 0.4361, 0.9884], ["O", 0.8357, 0.0205, 0.9079], ["Ga", 0.4653, 0.2581, 0.9571], ["O", 0.9862, 0.3388, 0.2542], ["O", 0.4497, 0.8265, 0.5849], ["Ga", 0.9773, 0.6336, 0.2561], ["O", 0.2856, 0.0413, 0.1104], ["O", 0.3035, 0.8433, 0.2953], ["O", 0.1115, 0.7492, 0.793], ["O", 0.6117, 0.3207, 0.9434], ["O", 0.0829, 0.3675, 0.0], ["O", 0.8534, 0.9079, 0.1173], ["O", 0.214, 0.3071, 0.2171], ["O", 0.527, 0.7576, 0.788], ["Ga", 0.8024, 0.49, 0.7389], ["Ga", 0.0832, 0.3925, 0.1504], ["O", 0.0213, 0.3161, 0.6245], ["Ga", 0.1191, 0.6763, 0.5093], ["Ga", 0.8865, 0.2384, 0.1975], ["O", 0.5362, 0.987, 0.2016], ["B", 0.1921, 0.3159, 0.3401], ["O", 0.461, 0.2953, 0.7901], ["O", 0.0522, 0.0482, 0.085], ["O", 0.1061, 0.6517, 0.3508], ["Ga", 0.3826, 0.669, 0.6254], ["O", 0.8037, 0.4511, 0.5845], ["O", 0.7838, 0.6638, 0.7505], ["Ga", 0.7329, 0.295, 0.039], ["Ga", 0.9796, 0.0921, 0.9471], ["Ga", 0.1012, 0.9697, 0.4701], ["O", 0.8786, 0.0948, 0.272], ["O", 0.6466, 0.4936, 0.7824], ["Ga", 0.4028, 0.7151, 0.2464], ["O", 0.1788, 0.5925, 0.6741], ["O", 0.1859, 0.4281, 0.3754]]}, "run_times": ["r²SCAN and HSE06 on the channel's crystal in our DFT code (4 atoms): 11 s on 16 vCPUs (Intel Xeon).", "melt, quench and vibrations of the glass with PET-MAD, 6 runs (125 atoms): 2,130 to 3,550 s each on 4 vCPUs (AMD EPYC).", "r²SCAN relaxation of the glass in our DFT code, 6 runs (125 atoms): 171 to 814 s each on 16 vCPUs (AMD EPYC, Intel Xeon).", "levels of the glass in our DFT code, once with HSE06 and twice with dielectric-dependent PBE0, 6 runs (125 atoms): 427 to 790 s each on 16 vCPUs (AMD EPYC, Intel Xeon).", "melt and quench of the insulator on the channel with PET-MAD, 10 runs (307 atoms): 1,586 to 2,294 s each on 16 vCPUs (AMD EPYC).", "r²SCAN relaxation of the stack in our DFT code, 10 runs (397 atoms): 339 to 1,345 s each on 16 vCPUs (Intel Xeon)."]}